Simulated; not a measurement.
{"formula": "CaCO3", "space_group": "Pnma", "property": "the electronic and static permittivities, Born charges and optical vibrations at Γ", "method": {"name": "the dielectric response, starting from the crystal as relaxed in HSE06+D3", "program": "our DFT code", "run_in": "HSE06+D3", "as_run": ["Our DFT code calculated the response to a field and the vibrations at Γ by perturbation theory in HSE06+D3, for the relaxed crystal. The force constants come from a coarser k-mesh than usual, and are corrected by the change that r²SCAN shows between the two."], "by_quantity": ["birefringence: HSE06+D3, of the electrons alone, at long wavelengths; in size", "refractive index: HSE06+D3, of the electrons alone, at long wavelengths"], "in_general": "Perturbation theory gives the electronic permittivity and, except in most magnets, the Born charges. Where it can't take the ground state's functional, another stands in. Harmonic vibrations give the ions' part. Against measurements, r²SCAN's electronic permittivity was typically 5% off (HSE06's 2%), at worst 31% high or 66% low, and the top frequency 3%. Across 120 crystals, r²SCAN's static permittivity was typically 4% off below 20, and 21% above. Our DFT code gives the electrons' response and force constants. A repeat uses VASP. Our own scripts take slopes where runs give only forces or Berry phases, impose symmetry and sum rules, find the modes, and apply Gonze and Lee's formulas."}, "notes": ["Our DFT code calculated the response to a field and the vibrations at Γ by perturbation theory in HSE06+D3, for the relaxed crystal. The force constants come from a coarser k-mesh than usual, and are corrected by the change that r²SCAN shows between the two."], "values": {"electronic_permittivity": 2.68, "static_permittivity": 9.0, "refractive_index": 1.637, "birefringence": 0.149, "lowest_optical_vibration_at_Γ_in_cm⁻¹": 93, "highest_vibration_at_Γ_without_the_longitudinal_shift_in_cm⁻¹": 1646, "highest_vibration_at_Γ_with_the_longitudinal_shift_in_cm⁻¹": 1657}, "structure": {"cell": {"a": 5.675, "b": 4.93, "c": 7.888}, "sites": [["Ca", "4c", 0.2401, 0.25, 0.0851], ["C", "4c", 0.0864, 0.25, 0.7374], ["O", "4c", 0.0967, 0.25, 0.5765], ["O", "8d", 0.0884, 0.026, 0.8194]], "relaxed_in": "HSE06+D3", "starting_structure": "a measured one from the Crystallography Open Database"}, "notes_on_the_results": {"notes": ["Electronic permittivity ε∞, with the ions held: 2.36 along a, 2.83 along b and 2.84 along c, with a mean of 2.68. Well below the gap and above the vibrations, the mean gives a refractive index of 1.637, and the birefringence is 0.149.", "Born charges in e, as means over directions: Ca +2.47, C +2.08 (principal values +0.51, +2.83 and +2.91), O1 −1.50 (principal values −2.31, −1.24 and −0.94), O2 −1.53 (principal values −2.34, −1.31 and −0.94).", "Static permittivity, with the ions free and the cell held: 6.78 along a, 12.2 along b and 8.03 along c, with a mean of 9.00. Of the 6.32 that the ions add to the mean, 1.75 comes from the vibration at 219 cm⁻¹ (kinetic energy 51% Ca and 44% O), 1.34 from that at 213 cm⁻¹ (59% Ca and 32% O) and 1.21 from that at 93 cm⁻¹ (90% O). The polar vibrations' mean frequency, weighted by what each adds and taken over inverse squares, is 163 cm⁻¹.", "Optical vibrations at Γ, without the longitudinal shift, run from 93 to 1646 cm⁻¹, and number 57. The lowest one's kinetic energy is 90% O, and the highest one's 71% C and 29% O. With the field that a long polar wave brings, the highest frequency in any direction is 1657 cm⁻¹."]}, "run_times": {"this_calculation": ["Our DFT code, HSE06+D3 DFPT Γ-point phonons with their ground state (20 atoms, 24 k-points): 12 min on 16 vCPUs (Intel Xeon).", "Our DFT code, r²SCAN DFPT Γ-point phonons with their ground state, 2 runs (20 atoms): 1.7 min (24 k-points) and 2.2 min (54 k-points) on 16 vCPUs (AMD EPYC).", "Our DFT code, HSE06 single point (20 atoms, 18 k-points): 25 s on 16 vCPUs (AMD EPYC).", "Our DFT code, HSE06 DFPT permittivity and Born charges with their ground state (20 atoms, 18 k-points): 3.7 min on 16 vCPUs (AMD EPYC).", "Together these used 5.4 vCPU-hours."]}}